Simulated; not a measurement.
{"material": "amorphous Si₇₇Al₁₅Na₈ oxide", "nominal_atomic_percent": {"Al": 5.35, "Na": 2.85, "O": 64.35, "Si": 27.45}, "how_its_cells_were_made": "The learned potential PET-MAD-S 1.6 cooled 6 melts of about 98 atoms (starting temperature 3800 to 4500 K) at 85 to 99 K/ps, with its pressure corrected to DFT's, to 45% of their starting temperature, and then to 300 K in a few ps. VASP, in r²SCAN+rVV10 without spin, then relaxed each glass's atoms and volume at 0 K. Springs kept the hot anions from pairing. So fast a quench leaves more disorder than a real glass has, and the composition may really crystallise or unmix.", "cell": "Number 3 of 6. One cell's values scatter about the glass's.", "atoms_in_the_cell": {"Al": 6, "Na": 2, "O": 64, "Si": 27}, "structure": {"method": "A learned potential's quench, last relaxed in r²SCAN+rVV10 by our DFT code.", "cubic_cell_side_angstrom": 11.665, "positions_angstrom": {"Al": [[6.58, 2.2, 9.69], [5.69, 4.19, 5.54], [8.55, 5.66, 0.45], [10.71, 5.72, 2.82], [0.26, 6.66, 8.89], [3.44, 6.64, 5.67]], "Na": [[5.4, 0.7, 0.52], [8.07, 9.54, 11.55]], "O": [[9.53, 9.55, 1.87], [1.31, 1.78, 10.75], [7.3, 5.12, 1.82], [4.84, 4.23, 1.31], [2.81, 6.69, 10.88], [4.6, 5.96, 8.94], [11.03, 7.27, 2.14], [8.02, 1.49, 10.38], [4.42, 8.68, 10.85], [7.5, 3.55, 5.85], [9.66, 4.72, 1.54], [10.59, 1.27, 9.88], [6.86, 3.31, 8.38], [8.33, 5.09, 10.53], [4.93, 0.2, 6.59], [9.59, 11.56, 0.26], [3.37, 7.4, 4.15], [5.07, 5.66, 6.22], [1.53, 3.64, 1.12], [7.19, 11.65, 7.75], [8.19, 9.24, 7.61], [3.57, 4.24, 10.55], [6.45, 1.39, 4.63], [3.91, 1.01, 4.27], [0.5, 8.3, 9.3], [10.59, 0.55, 2.61], [2.2, 1.76, 6.0], [3.56, 2.15, 0.4], [8.99, 10.84, 9.53], [0.27, 10.53, 1.7], [8.95, 4.83, 7.91], [8.13, 3.02, 3.26], [1.9, 9.14, 11.35], [9.02, 1.4, 5.07], [9.68, 11.37, 7.03], [6.83, 8.57, 9.85], [0.46, 10.87, 10.16], [9.26, 5.43, 3.85], [10.93, 8.83, 11.52], [5.15, 6.55, 2.42], [5.14, 10.22, 8.75], [8.86, 7.18, 8.98], [0.15, 6.15, 7.22], [10.78, 5.7, 9.77], [0.35, 4.73, 3.25], [2.78, 5.42, 2.57], [1.32, 0.41, 3.95], [5.81, 4.4, 3.83], [1.49, 1.09, 1.55], [0.93, 3.55, 7.43], [5.32, 1.15, 9.11], [2.39, 5.32, 6.03], [1.94, 5.56, 8.78], [9.15, 2.26, 7.48], [3.18, 7.9, 1.51], [8.88, 7.35, 0.62], [1.07, 1.03, 8.31], [6.57, 7.18, 7.65], [4.81, 2.82, 6.02], [3.89, 7.64, 7.03], [6.16, 10.63, 11.27], [5.87, 2.88, 11.11], [2.25, 2.96, 3.58], [11.33, 1.6, 6.18]], "Si": [[3.26, 5.61, 9.78], [0.57, 0.25, 2.54], [5.06, 6.68, 7.56], [8.56, 4.49, 2.78], [8.51, 10.77, 7.98], [0.52, 9.29, 10.55], [5.7, 5.05, 2.38], [5.0, 1.34, 5.44], [3.55, 6.85, 2.67], [0.99, 1.99, 7.02], [0.47, 0.78, 9.78], [10.32, 10.95, 1.57], [10.17, 8.18, 1.15], [2.4, 1.57, 4.41], [5.59, 9.62, 10.22], [9.24, 5.63, 9.31], [7.77, 2.3, 4.67], [1.93, 2.2, 0.5], [3.11, 8.13, 11.57], [1.35, 5.09, 7.2], [5.58, 11.64, 8.07], [7.6, 8.05, 8.53], [8.14, 3.51, 7.49], [1.72, 4.2, 2.66], [9.82, 1.21, 6.46], [4.49, 3.43, 11.62], [9.26, 0.53, 10.44]]}}, "density": {"method": "The volume that VASP's r²SCAN+rVV10 gave after the learned potential's quench.", "known_error": "It was 4% from the measured density (root mean square) in 45 oxide glasses and dense films.", "caution": "Some of these results are doubtful; see the notes after them.", "g_per_cm3": 2.08, "notes_on_the_results": {"caution": ["In this cell, 10% of the volume lies over 2.2 Å from any atom, where another cell of this glass has 4%. Such holes can put the density, the conductivity and the dielectric constants far under a dense film's."]}}, "thermal_conductivity": {"method": "Calculated by the harmonic theory of Allen and Feldman, in r²SCAN+rVV10 without spin, by our plane-wave PAW DFT code. That relaxed the cell's atoms again at its volume, to 0.003 eV/Å, and found its force constants by perturbation theory, at 500 eV and Γ. They were interpolated to 4×4×4 wavevectors, with the long-ranged forces of the Born charges. A mode's diffusivity sums its couplings to the others by the heat flux, and we gave that sum's delta function a Gaussian's standard deviation of 1.5 meV, which is four spacings of the lower half of the modes. The modes have Bose–Einstein statistics, and the structure is frozen at every temperature. Anharmonicity, the long free paths of sound waves, any electrons' heat and a film's interfaces are left out.", "known_error": "It usually reads low, and it failed its check on films. For about 55 bulk oxide glasses at room temperature, it gave a median 0.8 of the measured value, and 0.65 to 1.1 for eight in ten. About a quarter of those were measured as diffusivities, which we multiplied by our own heat capacities. For 19 oxide and nitride films the median was 0.8 too, but that range was 0.5 to 1.6, and it predicted the changes between one laboratory's films no better than assuming none. In–Zn and In–Ga–Zn oxides read 0.45 to 0.75, and no oxide of Hf or Zr could be checked. Other temperatures are nearly unchecked, and the cold values can be much lower still, as Si₃N₄'s was at 100 K.", "at_300_k_w_per_m_k": 0.821, "along_x_y_and_z_at_300_k_w_per_m_k": [0.857, 0.795, 0.811], "by_temperature_w_per_m_k": {"100 K": 0.42, "150 K": 0.579, "200 K": 0.687, "250 K": 0.764, "300 K": 0.821, "400 K": 0.899, "500 K": 0.948, "600 K": 0.98}}, "dielectric_response": {"method": "Perturbation theory in r²SCAN+rVV10 by our DFT code, on a shifted 2×2×2 mesh, with the ions' part from the harmonic modes at Γ. One soft mode can dominate that part in a cell.", "known_error": "These weren't themselves checked against measurements. In 356 oxide cells both constants were a median 2% above those of a method in VASP, whose static constant erred by about 25% against measured oxides. That one was 1.6 to 1.8 times too high for five of nine films with much La or Zr, and only 0.4 to 0.6 of the four highest measured constants, those of Nb₂O₅, SrTa₂O₆, LaLuO₃ and a bismuth borate.", "electronic_dielectric_constant": 2.07, "static_dielectric_constant": 4.07, "mean_born_charges_e": {"Al": 2.53, "Na": 1.03, "O": -1.57, "Si": 3.09}}, "run_times": ["r²SCAN+rVV10 relaxation, perturbation theory with a field and Allen–Feldman sums in our DFT code (99 atoms): 754 s on 16 vCPUs (AMD EPYC)."]}